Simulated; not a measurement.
{"formula": "Mg5Au", "space_group": "Cmmm", "property": "Mössbauer parameters", "of": {"nucleus": "197Au"}, "method": {"name": "r²SCAN", "program": "dft", "known_error": "Those of linear gold(I) were 11 to 38% too small, and those of square-planar gold(III) up to 1.9 mm/s off, most of all where the measured one is near zero."}, "notes": ["Spin–orbit coupling is left out, which can move the gradients at and beside Au. In our tests it moved some heavy elements' by next to nothing, and Bi's in Bi₂Se₃ by over half.", "The line was fitted to shifts from −1.47 to +2.45 mm/s, so one outside that range may be further off."], "structure": {"cell": {"a": 4.046, "b": 13.341, "c": 4.46}, "sites": [["Mg", "2a", 0, 0, 0], ["Mg", "4i", 0, 0.3364, 0], ["Mg", "4j", 0, 0.1545, 0.5], ["Au", "2c", 0.5, 0, 0.5]], "relaxed_in": "r²SCAN", "starting_structure": "a calculated one from the Alexandria database"}, "values": {"sites": {"Au": {"isomer_shift_mm_per_s": null, "quadrupole_splitting_mm_per_s": 0.64, "Vzz_1e21_V_per_m2": 6.03, "asymmetry": 0.18, "Vzz_axis": "along a"}}}, "ground_state": {"method": "r²SCAN", "program": "dft", "energy_above_hull_meV_per_atom": 78, "magnetic_order": "none"}, "notes_on_the_results": {"notes": ["The parameters are for atoms at rest. Velocities are for the γ ray of 77.3 keV. The splitting has the sign of eQVzz, for the ground level's tabulated quadrupole moment Q of +547 mb (Stone, IAEA, INDC(NDS)-0833, 2021).", "At Au the isomer shift comes out as +4.69 mm/s.", "At Au, a coarser mesh of k-points changes the quadrupole splitting by 0.07 mm/s.", "By Löwdin's projections in the DFT code, Au's d orbitals hold 9.81 electrons, and dxy + dx²−y² − (dxz + dyz)/2 − dz² is 0.00, with z along the axis of Vzz. These counts move charge from anions to cations, so they compare only between sites with like neighbours, and to about 0.03 electron. A positive imbalance makes Vzz more positive, but uneven p orbitals, which aren't counted, often outweigh it.", "The isomer shift is against a source in Pt, from the density at the nucleus by a straight line that is fitted to the measured shifts of 12 sites. It misses those by nearly a fifth of their range, so the shift isn't given as a value.", "The remaining notes are on the crystal's structure and ground state.", "Another structure of this formula, one from Alexandria in space group Cmcm, lies 15 meV per atom below the crystal."]}, "run_times": {"this_property": ["r²SCAN single point with electric field gradients (6 atoms, 3,200 k-points): 66 s on 4 vCPUs (Intel Xeon).", "r²SCAN single point with electric field gradients on a coarser k-mesh as a check (6 atoms, 1,512 k-points): 22 s on 4 vCPUs (Intel Xeon).", "r²SCAN single point (6 atoms, 756 k-points): 36 s on 4 vCPUs (Intel Xeon).", "Together these used 8.3 vCPU-minutes."]}}